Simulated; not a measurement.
{"property": "formation energy and charge levels of a defect in a 2D semiconductor or insulator", "host": "monolayer MoTe₂ (2H)", "formula": "MoTe2", "defect": "C on a site of Te beside C on a site of Te across the layer", "symbol": "C_Te–C_Te(across)", "series": ["Atoms on a site of Te, beside another of the same across the layer, in monolayer MoTe₂, with what is put in changing", "Monolayers with C on the site of an anion beside C on the site of an anion across the layer, with the host changing"], "method": "Plane-wave PAW DFT in our DFT code, on a free-standing monolayer that repeats only in its plane, with no symmetry and no vibrations. r²SCAN+rVV10 made 79 rough relaxations in a cell of 36 sites at one k-point, from different sites, remade bonds, random moves and net spins, and from the lowest neutral shapes among 120 relaxations in a learned potential. The search had no starts from the learned potential PET-MAD. In 3,051 other cases its starts gave a neutral form over 0.1 eV (4% of a typical gap) below the other first starts' in 1.0%, and such a form of another defect in 2.4%. That test covered only neutral states. r²SCAN+rVV10 relaxed the lowest few at each charge in the main cell of 108 sites at Γ, and HSE06, which has no dispersion here, relaxed the lowest few of those, and each charge's shape at the next. r²SCAN+rVV10 also tried HSE06's lowest. rev-vdW-DF2 relaxed only r²SCAN+rVV10's lowest, or failing that HSE06's. Each of these three functionals has its own lattice, which is held. Forces were brought under 0.025 eV/Å. The charges from −2 to +2 were tried. The screened hybrid is a single point on HSE06's structure. It is r²SCAN with a share of exact exchange that follows the sheet's calculated screening, from 5% at short range to 100% at long range. Spin–orbit coupling is only in the values that name it, which are single points with any moment along the normal. Each listed charge's lowest state in the main cell was tested by our DFT code's search for lower electronic states. A charged cell is corrected to a lone defect by our own form of the dielectric-slab correction (after Komsa and others, Phys. Rev. X 4, 031044), with r²SCAN+rVV10's static polarisabilities and the far atoms' potentials.", "lab_check_and_known_error": "This kind missed its lab check for levels, sites and ionisation energies, and passed it for the type of doping. The levels were measured by tunnelling in Mo and W dichalcogenides on substrates, while these sheets are free, and are themselves uncertain by 0.1 to 0.35 eV. With spin–orbit shifts added, HSE06's one-electron levels missed 21 measured depths by 0.30 eV on average (14% of the gap, against a mark of 10%), mostly by being shallower, and ordered 87% of clearly different pairs rightly. Its charge transition levels missed 12 by 0.29 eV (15%), the screened hybrid's by 0.27 (14%), and both ordered only 55% rightly. HSE06 had the measured type of doping in 24 of 26 cases, and the site, shape or spin in 10 of 14, some of them measured on thicker crystals, and two hosts' ionisation energies missed by 3% on average. Before doubtful measurements were set aside those were 25 of 29, 10 of 15 and, for three hosts, 6%. No formation energy was checked against a measurement. In r²SCAN+rVV10, and mostly in Mo and W dichalcogenides, a cell about twice as large moved formation energies and levels by 0.02 eV on average (under 1% of the mean energy or gap), though a shallow carrier's can move by 0.2. In that functional VASP repeated 49 formation energies to 0.02 eV on average (0.7% of their mean size), and 99 levels to under 0.01 eV (0.3% of the gap). In 59 cases from across this kind, a search with three times the starts found an HSE06 state that was over 0.1 eV lower (4% of a typical gap) at 10 of 195 charges, by up to 0.85 eV, though at none in a Mo or W dichalcogenide.", "definitions": "A defect counts as named while its guests stay near their sites and no other atom leaves its own by most of a bond. Other defects of the same atoms, such as swaps, weren't searched in full. Charge transition levels are thermodynamic, between the lowest shapes and spins found at each charge, and include the weakly screened energy of charging a sheet in vacuum. Of the band gaps, only the screened hybrid's and G₀W₀'s have that energy too, so a level just beyond another method's edge (a negative depth) can be inside a free sheet's gap. The screened hybrid's depths can be a few tenths of an eV too large, as its gap is mostly wider than G₀W₀'s and lacks spin–orbit coupling. A substrate or a dielectric would narrow the gap, and make donors and acceptors shallower. A carrier spreads over the cell if its mean weight on the outer half of the atoms is over 60% of that on all. A charge that is only such a carrier isn't counted, and a method that doesn't hold a charge has no value for its levels. A defect that is positive at mid-gap acts as a donor, and one that is negative as an acceptor, while a neutral one may still be a deep trap. There two charges are given where a level lies within 0.1 eV, and a neutral defect's spread carrier counts as given up. The screening length is 2π times the in-plane polarisability. One-electron levels are Kohn–Sham eigenvalues above that method's valence band, aligned by the far atoms with no charge correction. They're among the ten bands on either side of the last filled one, less those that spread over the cell. Without spin or spin–orbit coupling each holds two electrons. HSE06's solid reservoirs have r²SCAN+rVV10's cells, which are scaled to its own minimum unless they hold layers, chains or molecules. In a limit that is rich in one of the host's elements, the monolayer sets the other's, and no further compound is considered. A method in which the monolayer is unstable against its elements has no such limits. Heights count from the bent sheet, and nearest atoms are in Å from the defect's middle, with z along the normal. Moments are Hirshfeld's. A small v is a vacancy.", "notes": ["C_Te–C_Te(across)(0) has another spin within 0.05 eV in HSE06, so its spin is undecided.", "In HSE06 the level to the charge +2 lies well inside the valence band, and isn't listed."], "host_values": {"lattice_constants_Å": {"HSE06": [3.512], "r²SCAN+rVV10": [3.54], "rev-vdW-DF2": [3.538]}, "bonds_in_HSE06_Å": {"Mo–Te": [2.7]}, "band_gap_eV": {"HSE06": 1.57, "screened hybrid": 1.9, "r²SCAN+rVV10": 1.17, "rev-vdW-DF2": 1.11, "r²SCAN+rVV10 with spin–orbit coupling": 1.04, "G₀W₀ from r²SCAN, on HSE06's structure": 1.67}, "valence_band_from_the_vacuum_eV": {"HSE06": -5.22, "screened hybrid": -5.4, "r²SCAN+rVV10": -5.08, "rev-vdW-DF2": -5.08, "r²SCAN+rVV10 with spin–orbit coupling": -4.95}, "static_screening_length_in_r²SCAN+rVV10_Å": 67.6, "carriers_trapped_by_the_perfect_sheet": {"about": "In the same cells and methods, the sheet with no defect was searched for a pair of holes or of electrons that traps itself, from joined atoms and broken bonds, and in HSE06 for a single carrier, from a few distortions. A positive depth means that they are lower trapped than in the band, and a negative one that the state is metastable. No barrier to trapping was calculated, and none of this was checked against a measurement.", "states": [{"carriers": "an electron", "structure_in_HSE06": "No bond is made or broken. The largest moment is 0.78 μB, on Mo.", "transition": "(0/-1)", "below_the_conduction_band_eV": {"HSE06": -0.06, "screened hybrid": 0.02}}, {"carriers": "two electrons", "structure_in_HSE06": "No bond is made or broken. The largest moment is 0.80 μB, on Mo.", "transition": "(0/-2)", "below_the_conduction_band_eV": {"HSE06": -0.33, "screened hybrid": -0.24}}]}, "formation_energy_eV_per_formula_unit": {"HSE06": -1.0, "r²SCAN+rVV10": -0.66, "rev-vdW-DF2": -0.53}}, "formation_energy_when_neutral_eV": {"from graphite and solid Te (P3_121)": {"HSE06": 5.37, "r²SCAN+rVV10": 4.97, "rev-vdW-DF2": 4.75}, "on the two limits": "They are lower bounds, since a guest's own compounds with the host's elements may form first, which can raise them by several eV.", "Mo-rich, with C from graphite": {"HSE06": 4.37, "r²SCAN+rVV10": 4.31, "rev-vdW-DF2": 4.22}, "Te-rich, with C from graphite": {"HSE06": 5.37, "r²SCAN+rVV10": 4.97, "rev-vdW-DF2": 4.75}}, "energy_to_part_it_into_its_two_neutral_defects_eV": {"HSE06": -0.01, "r²SCAN+rVV10": 0.0, "rev-vdW-DF2": -0.09}, "charge_with_the_Fermi_level_at_mid_gap": {"HSE06": "-1", "screened hybrid": "-1", "r²SCAN+rVV10": "0 or -1", "rev-vdW-DF2": "0 or -1"}, "charges_stable_within_the_gap": {"HSE06": [0, -1, -2], "screened hybrid": [0, -1, -2]}, "charge_transition_levels": [{"transition": "(+1/0)", "caution": "Some of these results are doubtful; see the notes after them.", "from_the_vacuum_eV": {"HSE06": -5.43, "screened hybrid": -5.44, "r²SCAN+rVV10": -5.51, "r²SCAN+rVV10 with spin–orbit coupling": -5.5}, "above_the_valence_band_eV": {"HSE06": -0.22, "screened hybrid": -0.04, "r²SCAN+rVV10": -0.43, "r²SCAN+rVV10 with spin–orbit coupling": -0.55}, "below_the_conduction_band_eV": {"HSE06": 1.79, "screened hybrid": 1.95, "r²SCAN+rVV10": 1.61, "r²SCAN+rVV10 with spin–orbit coupling": 1.59}, "notes_on_the_results": {"caution": ["At the charge +1 the carrier is lower when spread over the cell in r²SCAN+rVV10, where a higher state that holds it is counted."]}}, {"transition": "(0/-1)", "from_the_vacuum_eV": {"HSE06": -4.63, "screened hybrid": -4.61, "r²SCAN+rVV10": -4.58, "rev-vdW-DF2": -4.58, "r²SCAN+rVV10 with spin–orbit coupling": -4.55}, "above_the_valence_band_eV": {"HSE06": 0.58, "screened hybrid": 0.79, "r²SCAN+rVV10": 0.49, "rev-vdW-DF2": 0.5, "r²SCAN+rVV10 with spin–orbit coupling": 0.39}, "below_the_conduction_band_eV": {"HSE06": 0.99, "screened hybrid": 1.11, "r²SCAN+rVV10": 0.68, "rev-vdW-DF2": 0.61, "r²SCAN+rVV10 with spin–orbit coupling": 0.64}}, {"transition": "(-1/-2)", "from_the_vacuum_eV": {"HSE06": -3.86, "screened hybrid": -3.84, "r²SCAN+rVV10": -3.84, "rev-vdW-DF2": -3.87, "r²SCAN+rVV10 with spin–orbit coupling": -3.81}, "above_the_valence_band_eV": {"HSE06": 1.35, "screened hybrid": 1.56, "r²SCAN+rVV10": 1.24, "rev-vdW-DF2": 1.21, "r²SCAN+rVV10 with spin–orbit coupling": 1.13}, "below_the_conduction_band_eV": {"HSE06": 0.22, "screened hybrid": 0.34, "r²SCAN+rVV10": -0.06, "rev-vdW-DF2": -0.11, "r²SCAN+rVV10 with spin–orbit coupling": -0.1}}], "agreement_of_the_methods": "HSE06, r²SCAN+rVV10 and rev-vdW-DF2 agree on the sign of the formation energy from the elements, and span 0.62 eV, or 12% of the largest. HSE06, screened hybrid, r²SCAN+rVV10 and rev-vdW-DF2 agree on its charge at mid-gap, though a level lies close to there. From the vacuum, the 3 functionals' (+1/0) levels span 0.08 eV, or 5% of HSE06's gap. From the vacuum, the 4 functionals' (0/-1) levels span 0.05 eV, or 3% of HSE06's gap. From the vacuum, the 4 functionals' (-1/-2) levels span 0.03 eV, or 2% of HSE06's gap.", "states": [{"charge": 1, "method": "HSE06", "net_spin_μB": 1, "structure": "One C lies 1.11 Å inwards and 0.35 Å sideways from a site of Te, with 1 C at 1.46 Å and 3 Mo at 1.94, 2.02 and 2.42 Å. One C lies 1.11 Å inwards and 0.35 Å sideways from a site of Te, with 1 C at 1.46 Å and 3 Mo at 1.94, 2.02 and 2.42 Å. The two sites are 3.58 Å apart, one above the other. The C and the other C are 1.46 Å apart.", "largest_moments_μB": ["Mo 0.45", "Mo 0.45", "Mo -0.08", "Mo 0.08", "Mo -0.06", "Mo -0.06"], "Bader_charges_e": ["C -0.77", "C -0.77"], "one_electron_levels_in_the_gap_eV": {"HSE06": ["0.92: up, empty, 52% on Mo, 29% on Te, 19% on C", "1.22: up, empty, 77% on Mo, 20% on Te", "1.31: up, empty, 70% on Mo, 22% on Te, 8% on C", "0.63: down, empty, 66% on Mo, 28% on Te, 6% on C", "0.96: down, empty, 51% on Mo, 28% on Te, 21% on C", "1.45: down, empty, 78% on Mo, 19% on Te"], "r²SCAN+rVV10 with spin–orbit coupling": ["0.19: empty", "0.44: empty", "0.47: empty", "0.79: empty", "0.83: empty", "0.94: empty"]}, "charge_correction_eV": 0.63, "nearest_atoms": ["C -0.14 -0.23 0.68", "C 0.14 0.23 -0.68", "Mo 0.26 -2.05 0.11", "Mo 1.91 0.80 -0.11", "Mo -1.63 0.94 0.00", "Te -3.31 -0.10 1.86", "Te -1.56 2.92 -1.86", "Te 1.92 2.81 1.73", "Te -1.47 -3.06 -1.73", "Te -1.52 -3.11 1.84", "Te 1.94 2.87 -1.84", "Te 3.64 -0.11 1.79", "Te 1.92 -3.09 -1.79", "Te -3.31 -0.11 -1.81", "Te -1.56 2.92 1.81", "Te 3.71 -0.13 -1.84", "Te 1.97 -3.14 1.84", "Mo -3.26 -2.09 0.04", "Mo 0.19 3.88 -0.04"]}, {"charge": 0, "method": "HSE06", "net_spin_μB": 0, "structure": "One C lies 0.96 Å inwards from a site of Te, with 1 C at 1.66 Å and 3 Mo at 2.03 Å. One C lies 0.96 Å inwards from a site of Te, with 1 C at 1.66 Å and 3 Mo at 2.03 Å. The two sites are 3.58 Å apart, one above the other. The C and the other C are 1.66 Å apart.", "Bader_charges_e": ["C -0.85", "C -0.85"], "one_electron_levels_in_the_gap_eV": {"HSE06": ["0.48: empty, 54% on Mo, 31% on Te, 15% on C"], "r²SCAN+rVV10 with spin–orbit coupling": ["0.16 (×2): empty"]}, "nearest_atoms": ["C 0.00 0.00 0.83", "C 0.00 0.00 -0.83", "Mo 0.00 -1.85 0.00", "Mo -1.60 0.92 0.00", "Mo 1.60 0.92 0.00", "Te -1.72 2.99 1.79", "Te -1.72 2.99 -1.78", "Te 1.73 -2.98 -1.79", "Te 3.45 -0.01 -1.79", "Te 1.72 2.99 1.78", "Te 1.72 2.99 -1.78", "Te -3.45 -0.01 1.79", "Te -3.45 -0.01 -1.78", "Te 1.73 -2.98 1.78", "Te 3.45 -0.01 1.78", "Te -1.73 -2.98 1.79", "Te -1.73 -2.98 -1.78", "Mo 3.51 -2.03 0.00", "Mo 0.00 4.05 0.00", "Mo -3.51 -2.03 0.00"], "next_states_found": [{"higher_by_eV": {"HSE06": 0.04}, "net_spin_μB": 2, "structure": "One C lies 0.98 Å inwards from a site of Te, with 1 C at 1.62 Å and 3 Mo at 2.02 and 2.05 (×2) Å. One C lies 0.98 Å inwards from a site of Te, with 1 C at 1.62 Å and 3 Mo at 2.02 and 2.05 (×2) Å. The two sites are 3.58 Å apart, one above the other. The C and the other C are 1.62 Å apart."}]}, {"charge": -1, "method": "HSE06", "net_spin_μB": 1, "structure": "One C lies 0.98 Å inwards from a site of Te, with 1 C at 1.63 Å and 3 Mo at 2.03 Å. One C lies 0.98 Å inwards from a site of Te, with 1 C at 1.63 Å and 3 Mo at 2.03 Å. The two sites are 3.58 Å apart, one above the other. The C and the other C are 1.62 Å apart.", "largest_moments_μB": ["Mo 0.14", "Mo 0.14", "Mo 0.14", "Mo 0.13", "Mo 0.13", "Mo 0.13", "C 0.12"], "Bader_charges_e": ["C -0.86", "C -0.86"], "one_electron_levels_in_the_gap_eV": {"HSE06": ["0.18: up, filled, 55% on Mo, 31% on Te, 15% on C", "0.72: down, empty, 50% on Mo, 31% on Te, 19% on C"], "r²SCAN+rVV10 with spin–orbit coupling": ["0.12: filled", "0.37: empty"]}, "charge_correction_eV": 0.66, "nearest_atoms": ["C 0.00 0.00 0.81", "C 0.00 0.00 -0.81", "Mo 0.00 -1.86 0.00", "Mo 1.61 0.93 0.00", "Mo -1.61 0.93 0.00", "Te -1.72 2.98 1.79", "Te -1.72 2.98 -1.79", "Te 1.72 -2.98 1.79", "Te 1.72 -2.98 -1.79", "Te 3.44 0.00 1.79", "Te 3.44 0.00 -1.79", "Te 1.72 2.98 1.79", "Te -1.72 -2.98 1.79", "Te -3.44 0.00 1.79", "Te -3.44 0.00 -1.79", "Te 1.72 2.98 -1.79", "Te -1.72 -2.98 -1.79", "Mo 3.49 -2.01 0.00", "Mo 0.00 4.03 0.00", "Mo -3.49 -2.01 0.00"]}, {"charge": -2, "method": "HSE06", "net_spin_μB": 0, "structure": "One C lies 0.99 Å inwards from a site of Te, with 1 C at 1.60 Å and 3 Mo at 2.03 Å. One C lies 0.99 Å inwards from a site of Te, with 1 C at 1.60 Å and 3 Mo at 2.03 Å. The two sites are 3.58 Å apart, one above the other. The C and the other C are 1.60 Å apart.", "Bader_charges_e": ["C -0.88", "C -0.88"], "one_electron_levels_in_the_gap_eV": {"HSE06": ["0.11 (×2): filled, 72% on Mo, 24% on Te", "0.43: filled, 51% on Mo, 31% on Te, 18% on C"], "r²SCAN+rVV10 with spin–orbit coupling": ["0.10 (×2): filled", "0.34 (×2): filled"]}, "charge_correction_eV": 2.63, "nearest_atoms": ["C 0.00 0.00 0.80", "C 0.00 0.00 -0.80", "Mo 0.00 -1.87 0.00", "Mo 1.62 0.93 0.00", "Mo -1.62 0.93 0.00", "Te -1.73 2.97 1.80", "Te 1.71 -2.98 1.80", "Te 1.70 -2.98 -1.80", "Te 3.43 0.01 -1.80", "Te 1.73 2.97 1.80", "Te -1.70 -2.98 1.80", "Te -3.43 0.01 1.80", "Te -1.73 2.97 -1.80", "Te 3.43 0.01 1.80", "Te 1.73 2.97 -1.80", "Te -1.70 -2.98 -1.80", "Te -3.43 0.01 -1.80", "Mo 0.00 4.01 0.00", "Mo -3.47 -2.00 0.00", "Mo 3.47 -2.00 0.00"]}], "lowest_neutral_shapes_of_the_search": [{"method": "r²SCAN+rVV10, roughly, in the small cell", "above_the_lowest_eV": 0.0, "net_spin_μB": 0, "structure": "One C lies 0.96 Å inwards from a site of Te, with 1 C at 1.65 Å and 3 Mo at 2.04 Å. One C lies 0.96 Å inwards from a site of Te, with 1 C at 1.65 Å and 3 Mo at 2.04 Å. The two sites are 3.58 Å apart, one above the other. The C and the other C are 1.66 Å apart."}, {"method": "r²SCAN+rVV10, roughly, in the small cell", "above_the_lowest_eV": 1.14, "net_spin_μB": 0, "structure": "One C lies in the sheet's middle plane, in a hollow, with 3 Mo at 2.03 and 2.05 (×2) Å. One C lies 1.78 Å inwards and 0.43 Å sideways from a site of Te, with 3 Mo at 1.87 and 2.04 (×2) Å. A site of Te is empty, and around it Mo–Mo is 3.01, 3.55 and 3.58 Å, against 3.54 Å in the perfect sheet. The two sites are 3.58 Å apart, one above the other. Of the host's atoms, these have drawn together: Mo–Mo from 3.54 to 3.01 Å. The C and the other C are 2.74 Å apart."}], "run_times": ["r²SCAN+rVV10 single point in our DFT code (36 atoms): 14 s on 4 vCPUs (AMD EPYC).", "r²SCAN+rVV10 rough relaxations of the search, up to eight in turn, in our DFT code, 16 runs (36 atoms): 76 to 1,157 s each on 4 vCPUs (AMD EPYC 9755).", "relaxations with a learned potential, and not DFT (36 atoms): 3 s on one shared H100.", "r²SCAN+rVV10 single point in our DFT code, 7 runs (108 atoms): 43 to 228 s each on 16 vCPUs (AMD EPYC, AMD EPYC 9755, Intel Xeon 6975P-C, Intel Xeon Platinum 8488C).", "r²SCAN+rVV10 relaxation in our DFT code, 9 runs (108 atoms): 104 to 989 s each on 16 vCPUs (AMD EPYC 9755, Intel Xeon 6975P-C).", "HSE06 single point in our DFT code (108 atoms): 14 s on one H100.", "HSE06 relaxation in our DFT code, 9 runs (108 atoms): 15 to 33 s each on one H100.", "HSE06 search for a lower electronic state in our DFT code, 5 runs (108 atoms): 54 to 208 s each on one H100.", "r²SCAN+rVV10 search for a lower electronic state in our DFT code, 5 runs (108 atoms): 661 to 1,012 s each on 16 vCPUs (AMD EPYC 9755, Intel Xeon 6975P-C).", "screened hybrid single point in our DFT code (108 atoms): 31 s on one H200.", "screened hybrid single point with a search for a lower electronic state in our DFT code, 5 runs (108 atoms): 50 to 154 s each on one H100.", "rev-vdW-DF2 single point in our DFT code (108 atoms): 26 s on 16 vCPUs (AMD EPYC).", "rev-vdW-DF2 relaxation with a search for a lower electronic state in our DFT code, 5 runs (108 atoms): 149 to 621 s each on 16 vCPUs (AMD EPYC 9755, Intel Xeon 6975P-C).", "r²SCAN+rVV10 spin–orbit single point in our DFT code (108 atoms): 15 s on one H200.", "r²SCAN+rVV10 spin–orbit single point with a search for a lower electronic state in our DFT code, 5 runs (108 atoms): 25 to 75 s each on one H100."]}